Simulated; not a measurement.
{"formula": "BaPtS3", "space_group": "P6_3/mmc", "property": "refractive index and optical absorption", "method": {"name": "r²SCAN by independent particles, moved to HSE06's gap, without excitons, local fields, phonons or spin–orbit coupling", "program": "dft", "known_error": "In our tests on 54 crystals with direct gaps over 1.2 eV, it missed the refractive index measured below the gap by 3% on average, while Abbe numbers were about a quarter too high, and absorption near the edge was often only half the measured."}, "notes": ["If p, d or f levels of Pt form a band edge, spin–orbit coupling mixes them, which can brighten a weak or forbidden transition, though not one that parity forbids, and can shrink the spread between polarisations.", "The onsets share the error of HSE06's gap. In our tests on nine compounds of Pd, Pt or Ir without moments, none an oxide, fluoride or chloride, HSE06 missed the measured gap by 0.3 eV on average, either way.", "Coordinates of k are in the reciprocal axes of the conventional cell."], "caution": "Some of these results are doubtful; see the notes after them.", "structure": {"cell": {"a": 6.68, "c": 6.171}, "sites": [["Ba", "2c", "1/3", "2/3", 0.25], ["Pt", "2a", 0, 0, 0], ["S", "6h", 0.8412, 0.6824, 0.25]], "relaxed_in": "r²SCAN", "starting_structure": "a calculated one from the Open Quantum Materials Database"}, "values": {"refractive_index_at_long_wavelengths": 2.87, "electronic_permittivity": 8.25, "refractive_index_at_589_nm": 3.48, "refractive_index_at_589_nm_by_polarisation": {"across c": 3.36, "along c": 3.71}, "birefringence_at_long_wavelengths": 0.23, "birefringence_at_589_nm": 0.344, "abbe_number": null, "onset_of_direct_absorption_at_1_per_μm_eV": 2.2, "onset_above_band_gap_eV": 0.64, "onset_of_direct_absorption_at_10_per_μm_eV": 2.36, "direct_absorption_at_589_nm_per_μm": 0.42, "efficiency_of_an_ideal_solar_cell_0.5_μm_thick_by_direct_absorption_percent": 14.0}, "ground_state": {"method": "r²SCAN", "program": "dft", "energy_above_hull_meV_per_atom": 63, "magnetic_order": "none"}, "notes_on_the_results": {"notes": ["Every transition is moved up by 0.73 eV, which makes the least direct gap 1.89 eV, as in HSE06. The band gap in HSE06 is 1.56 eV, and without phonons nothing is absorbed between the two.", "The transition across r²SCAN's least direct gap, at a point near k = (0.5, 0, 0.3), is weak: its Kane energy 2|p|²/m is 0.02 eV, as a mean over polarisations (0.02 across c and 0.00 along c). The first transition at that point whose mean Kane energy is 1 eV or more lies 1.59 eV higher.", "Direct absorption that is under 1 per μm, but can still matter in a thick piece, begins at the least direct gap of 1.89 eV.", "Some polarisation reaches 1 per μm at 2.18 eV, and at 2.28 eV all of them do, a spread of 0.09 eV. By axis, it is first reached at 2.28 eV across c and 2.18 eV along c.", "Up to 9 eV, the mean ε₂, smoothed by 0.1 eV, has peaks of 11 at 3.2 eV and 7.0 at 6.4 eV.", "Light of 589 nm lies above the direct gap, so the index there is the real part of a complex one, which we haven't tested and which can change fast with the wavelength. The mean index rises by 0.6562 from 656 to 486 nm, for an Abbe number of 3.8, which doesn't count, since the crystal absorbs at or near those wavelengths.", "Sunlight (AM1.5G) offers 26.9 mA/cm² above the band gap of 1.56 eV, of which a film 500 nm thick on a mirror, with no reflection at its front, absorbs 12.2 by direct transitions. With only the radiative loss of a perfect absorber with that gap, a film's efficiency would be 14.0%. With so indirect a gap a real film also absorbs with a phonon's help, as silicon does, and could be far more efficient.", "Spin–orbit coupling, which is left out, narrows the least direct gap by 0.11 eV, and may move the onsets by as much.", "The remaining notes are on the crystal's structure and ground state.", "At its size, the gap in r²SCAN is typically 20 to 40% too narrow, by our tests, and can be under half the real one."]}, "run_times": {"this_property": ["HSE06 single point with band energies (10 atoms, 80 k-points, bands at 6 k-points): 23 s on 16 vCPUs (AMD EPYC).", "r²SCAN single point with independent-particle optics (10 atoms, 162 k-points, 111 bands, k·p interpolation between the k-points): 52 s on 4 vCPUs (AMD EPYC).", "r²SCAN single point with independent-particle optics (10 atoms, 162 k-points, 1 k-point for the optics, 36 empty bands): 16 s on 4 vCPUs (AMD EPYC).", "Together these used 11 vCPU-minutes."]}}